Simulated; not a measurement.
{"formula": "SrAu10Sn", "space_group": "Pmmm", "property": "Mössbauer parameters", "of": {"nucleus": "119Sn"}, "method": {"name": "r²SCAN", "program": "dft", "known_error": "In our tests its isomer shifts missed 27 measured ones by 0.12 mm/s on average, and its splittings were typically a quarter off, and too large for tin(II)."}, "notes": ["The parameters are for atoms at rest. Velocities are for the γ ray of 23.87 keV. The splitting has the sign of eQVzz, for the excited level's tabulated quadrupole moment Q of −132 mb (Stone, IAEA, INDC(NDS)-0833, 2021).", "The isomer shift is against CaSnO₃ or SnO₂, from the density at the nucleus by a straight line that is fitted to the measured shifts of 27 sites. How well it ranks similar crystals hasn't been tested.", "Spin–orbit coupling is left out, which can move the gradients at and beside Au and Sn. In our tests it moved some heavy elements' by next to nothing, and Bi's in Bi₂Se₃ by over half."], "structure": {"cell": {"a": 4.64, "b": 5.63, "c": 9.643}, "sites": [["Sr", "1a", 0, 0, 0], ["Au", "1d", 0.5, 0, 0.5], ["Au", "1f", 0.5, 0.5, 0], ["Au", "2q", 0, 0, 0.3405], ["Au", "2r", 0, 0.5, 0.185], ["Au", "4v", 0.5, 0.2445, 0.2441], ["Sn", "1g", 0, 0.5, 0.5]], "relaxed_in": "r²SCAN", "starting_structure": "a calculated one from the Alexandria database"}, "values": {"sites": {"Sn": {"isomer_shift_mm_per_s": 3.26, "quadrupole_splitting_mm_per_s": -0.79, "Vzz_1e21_V_per_m2": 9.15, "asymmetry": 0.49, "Vzz_axis": "along a"}}}, "ground_state": {"method": "r²SCAN", "program": "dft", "energy_above_hull_meV_per_atom": 60, "magnetic_order": "none"}, "notes_on_the_results": {"notes": ["By Löwdin's projections, Sn's valence shell holds 1.92 s and 2.48 p electrons, of which the p orbital along the axis of Vzz holds 0.75 electrons, and the two across it 0.86 each on average. These counts move charge from anions to cations, so they compare only between sites with like neighbours, and to about 0.03 electron. In our tests an imbalance of under 0.2 electron followed the gradient poorly. In a few test crystals an s electron was worth about +3.6 mm/s of shift, and a p electron −0.4."]}, "run_times": {"this_property": ["r²SCAN single point with electric field gradients, 2 runs (12 atoms): 11 s (378 k-points) and 27 s (770 k-points) on 16 vCPUs.", "r²SCAN single point (12 atoms, 378 k-points): 16 s on 16 vCPUs (AMD EPYC).", "Together these used 14 vCPU-minutes."]}}